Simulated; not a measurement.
{"formula": "Pd5Cu2Ag", "space_group": "I4/mmm", "property": "relaxed structure and formation energy", "method": {"name": "r²SCAN", "program": "dft", "known_error": "On alloys and other crystals with few anions or none in our tests, it missed measured formation enthalpies by 0.05 eV per atom and volumes by 1.5% on average. Its competing phases and elements may have used any of our builds. Put on one zero, their energies agreed within 0.13 meV per atom in nine of ten, but about one magnetic run in fifty ended in another state."}, "notes": ["A learned potential took the relaxation's first steps, and DFT finished it. No distortion of lower symmetry was looked for, except any that an order of spins or orbitals brings, so the crystal may be unstable against one.", "The hull is built from a list of measured and predicted phases of these elements, in the same method. Most of those were relaxed by a learned potential and then loosely by DFT, which in a few left the potential's cell as it was.", "In our tests the cohesive energies of 22 transition metals missed by 0.4 eV per atom on average, and a compound carries its elements' errors in proportion.", "The states at the Fermi level are averaged over about 0.1 eV.", "A label such as Pd1 counts that element's sites, in the structure's order.", "The formation energy is relative to fcc Pd (ferromagnetic in r²SCAN, unlike the real metal; the moments lower that metal by about 10 meV per Pd atom), fcc Cu and fcc Ag.", "Our list of phases has no other structure of this formula, so none was compared."], "structure": {"cell": {"a": 5.426, "c": 7.82}, "sites": [["Pd", "2a", 0, 0, 0], ["Pd", "8f", 0.25, 0.25, 0.25], ["Cu", "4c", 0, 0.5, 0], ["Ag", "2b", 0, 0, 0.5]], "relaxed_in": "r²SCAN", "before_relaxation": {"source": "a calculated one from the Alexandria database", "space_group": "I4/mmm", "cell": {"a": 5.522, "c": 7.849}, "sites": [["Pd", "2a", 0, 0, 0], ["Pd", "8f", 0.25, 0.25, 0.25], ["Cu", "4c", 0, 0.5, 0], ["Ag", "2b", 0, 0, 0.5]]}}, "values": {"formation_energy_eV_per_atom": -0.051, "energy_above_hull_meV_per_atom": 30, "cohesive_energy_eV_per_atom": 3.95, "band_gap_eV": 0.0, "states_at_fermi_level_per_eV_per_atom": 0.62, "unenhanced_sommerfeld_coefficient_mJ_per_K2_per_mol_of_atoms": 1.47, "density_g_per_cm3": 11.06, "volume_Å3_per_atom": 14.39, "magnetic_order": "none", "dimensions_of_bonding": 3, "is_polar": false, "nearest_neighbours_Å": {"Cu–Ag": 2.71, "Pd–Cu": 2.71, "Pd–Pd": 2.71}, "neighbours": {"Pd1": "4 Cu at 2.71 Å and 8 Pd at 2.74 Å [cuboctahedron]", "Pd2": "6 Pd (4 at 2.71 and 2 at 2.74 Å), 4 Cu at 2.74 Å and 2 Ag at 2.74 Å [cuboctahedron]", "Cu": "10 Pd (2 at 2.71 and 8 at 2.74 Å) and 2 Ag at 2.71 Å [cuboctahedron]", "Ag": "4 Cu at 2.71 Å and 8 Pd at 2.74 Å [cuboctahedron]"}, "shortest_distances_of_other_pairs_Å": {"Cu–Cu": 3.84}, "lowest_mixture_of_other_formulas": [{"formula": "PdCu", "space_group": "Pm-3m", "share_of_atoms": 0.5, "formation_energy_eV_per_atom": -0.124, "structure_is_from": "the Materials Project"}, {"formula": "PdAg", "space_group": "R-3m", "share_of_atoms": 0.25, "formation_energy_eV_per_atom": -0.076, "structure_is_from": "the Materials Project"}, {"formula": "Pd", "share_of_atoms": 0.25}], "energy_above_that_mixture_meV_per_atom": 30}, "notes_on_the_results": {"notes": ["No lower state came from starting with parallel spins."]}, "run_times": {"relaxation_and_ground_state": ["The learned potential PET-MAD, first guess at the structure, which DFT may not use (8 atoms): 15 s on 4 vCPUs (AMD EPYC).", "r²SCAN single point, 5 runs (8 atoms): from 7 s (7×7×7 k-mesh, light settings) to 14 s (9×9×9 k-mesh) on 4 vCPUs (AMD EPYC), summing to 54 s.", "r²SCAN relaxation (8 atoms, 7×7×7 k-mesh, 6 steps): 15 s on 4 vCPUs (AMD EPYC).", "r²SCAN single point with band energies (8 atoms, 400 k-points, bands at 163 k-points): 24 s on 4 vCPUs (AMD EPYC).", "Together these used 7.2 vCPU-minutes."]}}